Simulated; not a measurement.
{"formula": "Sr2HIO6", "space_group": "P1", "property": "effective masses", "method": {"name": "r²SCAN without spin–orbit coupling or phonons, as the bare bands' conductivity masses, averaged over each edge's carriers at 300 K", "program": "The DFT code and BoltzTraP2 26.3.1", "known_error": "We have no test on bands as narrow as its holes', whose masses depend strongly on the functional, and whose real carriers often hop as small polarons, while in our tests the electrons' masses of 12 semiconductors were 8% off HSE06's."}, "notes": ["A carrier's mass is the harmonic mean over directions.", "The distance to the next band is the least at one k-point, among the states within 0.1 eV of the edge.", "Values are capped at 50 mₑ. A heavier mass is only rough, and the interpolation's noise can make it far too light.", "The remaining notes are on the crystal's structure and ground state.", "The gap in r²SCAN is typically 20 to 30% too narrow, by our tests."], "values": {"electron_mass_mₑ": 0.65, "electron_masses_by_direction_mₑ": {"at 9° from [011]": 0.58, "at 9° from [01−1]": 0.64, "at 11° from the normal to the bc plane": 0.74}, "electron_density_of_states_mass_mₑ": 0.63, "effective_density_of_conduction_states_at_300_K_per_cm3": 1.3e+19, "conduction_bottom_at": "Γ", "distance_to_the_next_conduction_band_eV": 3.35, "hole_mass_mₑ": 5.4, "hole_masses_by_direction_mₑ": {"at 5° from b": 2.5, "at 5° from [10−1]": 7.5, "along [1−11]": "over 50"}, "hole_density_of_states_mass_mₑ": 10, "effective_density_of_valence_states_at_300_K_per_cm3": 8.4e+20, "valence_top_at": "Γ", "distance_to_the_next_valence_band_eV": 0.13}, "structure": {"cell": {"a": 5.353, "b": 5.74, "c": 5.742, "alpha": 61.59, "beta": 64.72, "gamma": 61.97}, "sites": [["Sr", "1a", 0, 0, 0], ["Sr", "1a", 0.4774, 0.5414, 0.5203], ["H", "1a", 0.8507, 0.5566, 0.9596], ["I", "1a", 0.2387, 0.268, 0.2614], ["O", "1a", 0.0173, 0.5524, 0.4136], ["O", "1a", 0.0473, 0.5478, 0.9332], ["O", "1a", 0.4044, 0.0325, 0.549], ["O", "1a", 0.449, 0.0098, 0.0765], ["O", "1a", 0.518, 0.4483, 0.0382], ["O", "1a", 0.9284, 0.1371, 0.4152]], "relaxed_in": "r²SCAN", "starting_structure": "a calculated one from the Alexandria database"}, "ground_state": {"method": "r²SCAN", "program": "dft", "energy_above_hull_meV_per_atom": 19, "magnetic_order": "none"}, "notes_on_the_results": {"notes": ["Holes, whose edge lies at Γ: 2.49 mₑ at 5° from b, 7.55 at 5° from [10−1] and 58 along [1−11], with a harmonic mean of 5.45. Their density-of-states mass, with all bands and valleys, is 10.4 mₑ. At the edge's own wavevector, the next band lies 0.27 eV lower. Among the states within 0.1 eV of the edge, that vertical distance falls to about 0.13 eV."]}, "run_times": {"this_property": ["r²SCAN single point with band energies, 5 runs (10 atoms, 80 k-points): from 7 s (bands at 294 k-points) to 18 s (bands at 320 k-points) on 16 vCPUs, summing to 59 s.", "r²SCAN single point with band energies (10 atoms, 80 k-points, bands at 1 k-point): 11 s on 4 vCPUs (Intel Xeon).", "BoltzTraP2, band interpolation and Boltzmann transport (10 atoms, 4 bands, 716 irreducible k-points): 14 s on 4 vCPUs (Intel Xeon).", "Together these used 17 vCPU-minutes."]}}